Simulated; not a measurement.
{"formula": "Mg2FeTeO6", "space_group": "P1", "property": "surface energy and band edges", "of": {"face": "(0 1 0)", "terminations": ["O, with O at 0.28 Å and 2 Mg at 0.49 Å beneath it as cut", "2 O, with Fe at 0.33 Å beneath it as cut"]}, "method": {"name": "r²SCAN+U (U = 2.5 eV on Fe) on a slab", "program": "dft"}, "notes": ["Those differ slightly, which adds to the error of any difference between the runs, and can by itself fail a check.", "The cut breaks 7.0 Mg–O (2.03 to 2.04 Å), 3.5 Fe–O (2.11 Å) and 3.5 Te–O (1.92 Å) bonds per nm², for the two new faces together.", "The slab's two sides differ, so its energy and stress are their means, and any pair of numbers is in the order of the terminations.", "With a U, the d or f electrons at a face may have several states, and no other was sought.", "The slab is bare and stoichiometric. A learned potential (PET-OMat) chose its cut.", "The values leave out spin–orbit coupling.", "The remaining notes are on the crystal's structure and ground state.", "In our tests on oxides, the gap in r²SCAN with a U missed measured ones by 0.5 eV on average, and was about as often too wide as too narrow.", "r²SCAN+U can choose the wrong magnetic order, or give one to a crystal that really has none."], "caution": "Some of these results are doubtful; see the notes after them.", "values": {"mean_surface_energy_J_per_m2": null, "ionisation_energy_eV": null, "electron_affinity_eV": null}, "structure": {"cell": {"a": 5.156, "b": 5.18, "c": 5.507, "alpha": 117.1, "beta": 91.07, "gamma": 119.43}, "sites": [["Mg", "1a", 0, 0, 0], ["Mg", "1a", 0.4911, 0.9807, 0.4755], ["Fe", "1a", 0.2818, 0.5599, 0.8455], ["Te", "1a", 0.7951, 0.5859, 0.3857], ["O", "1a", 0.0569, 0.4746, 0.1795], ["O", "1a", 0.1736, 0.0466, 0.6515], ["O", "1a", 0.4223, 0.1193, 0.1815], ["O", "1a", 0.5995, 0.7678, 0.6544], ["O", "1a", 0.6901, 0.7505, 0.1725], ["O", "1a", 0.8855, 0.472, 0.6578]], "relaxed_in": "r²SCAN+U (U = 2.5 eV on Fe)", "starting_structure": "a calculated one from the Alexandria database", "slab": {"atoms": 60, "thickness_A": 22.9, "surface_cell": {"a": 5.16, "b": 5.51, "gamma": 91.1}}}, "ground_state": {"method": "r²SCAN+U", "program": "dft", "energy_above_hull_meV_per_atom": 61, "magnetic_order": "antiferromagnetic"}, "notes_on_the_results": {"notes": ["As cut, the slab has an electric field inside, from a polar cut or from charge that passes between its sides, and it wasn't relaxed. Another termination of this face needn't have one. Such a field tilts a slab's levels, and makes its energy depend on its thickness. So its figures are unreliable, and none is given as a value."], "on_the_method": {"known_error": "None applies, since it gives no value."}}, "run_times": {"this_property": ["The learned potential PET-OMat, first guess at the structure, which DFT may not use (20 atoms): 10 s on 4 vCPUs (Intel Xeon).", "The learned potential PET-OMat, screening and relaxations of candidate slabs, 5 runs: from 58 s (at most 96 atoms, 1 face) to 6.3 min (at most 96 atoms, 12 faces) on 16 vCPUs, summing to 15 min.", "r²SCAN+U single point, 15 runs (spin-polarised): from 14 s (20 atoms, 4×4×4 k-mesh) to 25 min (60 atoms, 110 k-points, cell with vacuum) on 16 vCPUs (AMD EPYC), summing to 85 min.", "r²SCAN+U relaxation in a fixed cell, 7 runs (spin-polarised): from 24 s (20 atoms, 63 k-points, 6 steps) to 30 min (100 atoms, 25 k-points, cell with vacuum, 12 steps) on 16 vCPUs (AMD EPYC), summing to 51 min.", "r²SCAN+U single point with band energies, 2 runs (100 atoms, spin-polarised, cell with vacuum): 3.1 min (12 k-points, bands at 22 k-points) and 13 min (64 k-points, bands at 20 k-points) on 16 vCPUs (AMD EPYC).", "r²SCAN+U single point with band energies (20 atoms, 32 k-points, bands at 1 k-point, spin-polarised): 28 s on 4 vCPUs (AMD EPYC).", "HSE06 single point (20 atoms, 32 k-points, spin-polarised): 88 s on 16 vCPUs (AMD EPYC).", "PBEsol+U single point, 2 runs (20 atoms, 12 k-points, spin-polarised): 11 to 17 s each on 4 vCPUs (AMD EPYC).", "PBEsol+U search for the lowest filling of the orbitals (20 atoms, 12 k-points, spin-polarised, light settings): 43 s on 4 vCPUs (AMD EPYC).", "HSE06 single point, 2 runs (spin-polarised): 6.3 min (20 atoms, 32 k-points) and 3.3 h (60 atoms, 6 k-points, cell with vacuum) on 16 vCPUs (AMD EPYC).", "r²SCAN+U relaxation in a fixed cell (60 atoms, 25 k-points, spin-polarised, cell with vacuum, 4 steps): 42 min on 16 vCPUs (AMD EPYC).", "r²SCAN+U single point, 2 runs (spin-polarised, cell with vacuum): 29 min (60 atoms, 64 k-points) and 2.0 h (100 atoms, 9 k-points) on 32 vCPUs (AMD EPYC).", "r²SCAN+U single point, with its SCF unconverged (100 atoms, 9 k-points, spin-polarised, cell with vacuum): 25 min on 16 vCPUs (AMD EPYC).", "r²SCAN+U single point, with its SCF unconverged, 2 runs (100 atoms, 64 k-points, spin-polarised, cell with vacuum): 87 min to 4.4 h each on 32 vCPUs (Intel Xeon).", "r²SCAN+U single point, out of memory (100 atoms, 64 k-points, spin-polarised, cell with vacuum): 15 s on 32 vCPUs (AMD EPYC).", "Together these used 383 vCPU-hours.", "These runs were for 4 cuts of its faces together."]}}